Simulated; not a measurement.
{"formula": "MnFePt14", "space_group": "Amm2", "property": "Bader charges", "method": {"name": "r²SCAN, with Bader's analysis of the density", "program": "our DFT code", "known_error": "In our tests on over 100 crystals, our DFT code's and VASP's mean charges of an element differed by 0.01 e in the median, and by about 0.3 e at most, in perchlorates, where our DFT code's match a calculation with all the electrons."}, "notes": ["Sites are numbered by element in the order of the structure's list, and are given only where an element's atoms differ by 0.05 e or more.", "A Bader charge is not an oxidation state: in a salt it's usually smaller, and in an alloy it also counts how the atoms share the space.", "Our own script averages the atoms' charges, and gives any maximum of the density on a bond between two like atoms of a non-metal or metalloid to those atoms.", "Electrons between the atoms, as in an electride, count as an atom's unless the density has a maximum there.", "The values leave out spin–orbit coupling.", "The remaining notes are on the crystal's structure and ground state.", "r²SCAN puts the magnetic metals Cr, Fe and Co too low in energy beside many of their compounds, so one that has been made can seem unstable, most of all where that element is among its competing phases.", "r²SCAN can give a metal moments that are too large, or that the real one lacks, and can choose the wrong order."], "structure": {"cell": {"a": 9.179, "b": 5.532, "c": 9.523}, "sites": [["Mn", "2a", 0, 0, 0], ["Fe", "2a", 0, 0, 0.4985], ["Pt", "2b", 0.5, 0, 0.1561], ["Pt", "2b", 0.5, 0, 0.6568], ["Pt", "4c", 0.2443, 0, 0.3309], ["Pt", "4c", 0.2464, 0, 0.8306], ["Pt", "4d", 0, 0.2503, 0.2527], ["Pt", "4e", 0.5, 0.2497, 0.4067], ["Pt", "8f", 0.2382, 0.2489, 0.5784]], "relaxed_in": "r²SCAN", "starting_structure": "a calculated one from the Alexandria database"}, "values": {"mean_charges_e": {"Mn": 1.06, "Fe": 0.95, "Pt": -0.14}, "charges_of_unlike_sites_e": {"Pt1": -0.06, "Pt2": -0.04, "Pt3": -0.08, "Pt4": -0.08, "Pt5": -0.33, "Pt6": -0.04, "Pt7": -0.21}, "mean_basin_volumes_Å3": {"Mn": 9.7, "Fe": 9.9, "Pt": 15.9}}, "ground_state": {"method": "r²SCAN", "program": "our DFT code", "energy_above_hull_meV_per_atom": 79, "magnetic_order": "antiferromagnetic"}, "run_times": {"this_property": ["Our DFT code, r²SCAN single point with Bader charges (32 atoms, 480 k-points, spin-polarised): 16 min on 16 vCPUs (AMD EPYC)."]}}